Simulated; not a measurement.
{"formula": "Y3Pd2PtIn3", "space_group": "P-62m", "property": "Bader charges", "method": {"name": "r²SCAN, with Bader's analysis of the density", "program": "our DFT code", "known_error": "In our tests on over 100 crystals, our DFT code's and VASP's mean charges of an element differed by 0.01 e in the median, and by about 0.3 e at most, in perchlorates, where our DFT code's match a calculation with all the electrons."}, "notes": ["A Bader charge is not an oxidation state: in a salt it's usually smaller, and in an alloy it also counts how the atoms share the space.", "Our own script averages the atoms' charges, and gives any maximum of the density on a bond between two like atoms of a non-metal or metalloid to those atoms.", "Electrons between the atoms, as in an electride, count as an atom's unless the density has a maximum there.", "The values leave out spin–orbit coupling."], "structure": {"cell": {"a": 7.661, "c": 3.861}, "sites": [["Y", "3f", 0.4037, 0, 0], ["Pd", "2d", "1/3", "2/3", 0.5], ["Pt", "1a", 0, 0, 0], ["In", "3g", 0.7391, 0, 0.5]], "relaxed_in": "r²SCAN", "starting_structure": "a calculated one from the Open Quantum Materials Database"}, "values": {"mean_charges_e": {"Y": 1.69, "Pd": -1.58, "Pt": -1.6, "In": -0.11}, "mean_basin_volumes_Å3": {"Y": 15.9, "Pd": 27.0, "Pt": 25.6, "In": 22.9}}, "ground_state": {"method": "r²SCAN", "program": "our DFT code", "energy_above_hull_meV_per_atom": 32, "magnetic_order": "none"}, "run_times": {"this_property": ["Our DFT code, r²SCAN single point with Bader charges (9 atoms, 637 k-points): 34 s on 4 vCPUs (AMD EPYC)."]}}